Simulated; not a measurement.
{"formula": "EuGe(PO4)2", "space_group": "C2/m", "property": "effective masses", "method": {"name": "r²SCAN without spin–orbit coupling or phonons, as the bare bands' conductivity masses, averaged over each edge's carriers at 300 K", "program": "The DFT code and BoltzTraP2 26.3.1", "known_error": "We have no test on magnets or on bands as narrow as its holes', whose masses depend strongly on the functional, and whose real carriers often hop as small polarons."}, "notes": ["A carrier's mass is the harmonic mean over directions.", "The distance to the next band is the least at one k-point, among the states within 0.1 eV of the edge.", "A density-of-states mass is that of one band with both spins which would hold as many carriers.", "Spin–orbit coupling on its heavy atoms can change the masses markedly.", "The moments are held in their order, which a real crystal may have lost at 300 K. Another order, even of nearly the same energy, can halve or double a heavy mass.", "Values are capped at 50 mₑ. A heavier mass is only rough, and the interpolation's noise can make it far too light.", "r²SCAN puts europium's filled 4f states too high, so the holes here may be theirs where a real crystal's aren't.", "Coordinates of k are in the reciprocal axes of the conventional cell.", "The remaining notes are on the crystal's structure and ground state.", "r²SCAN can make the volume of a compound of divalent Eu 5% too small.", "r²SCAN puts europium's filled 4f states too high, so the real gap may be much wider than r²SCAN's.", "r²SCAN can choose the wrong magnetic order, or give one to a crystal that really has none."], "caution": "Some of these results are doubtful; see the notes after them.", "values": {"electron_mass_mₑ": 0.6, "electron_masses_by_direction_mₑ": {"along b": 0.46, "at 10° from [10−1]": 0.64, "at 6° from [101]": 0.79}, "electron_density_of_states_mass_mₑ": 0.38, "effective_density_of_conduction_states_at_300_K_per_cm3": 5.8e+18, "conduction_bottom_at": "Γ", "distance_to_the_next_conduction_band_of_its_spin_eV": 1.54, "distance_to_the_conduction_bottom_of_the_other_spin_eV": 0.11, "hole_mass_mₑ": "over 50", "hole_masses_by_direction_mₑ": {"along b": "over 50", "at 20° from c": "over 50", "at 20° from the normal to the bc plane": "over 50"}, "hole_density_of_states_mass_mₑ": 38, "effective_density_of_valence_states_at_300_K_per_cm3": 6e+21, "valence_top_at": "zone-boundary point k = (0.5, 0.5, −0.5)", "distance_to_the_next_valence_band_of_its_spin_eV": 0.0, "distance_to_the_valence_top_of_the_other_spin_eV": "over 3"}, "structure": {"cell": {"a": 7.852, "b": 5.09, "c": 7.35, "beta": 94.34}, "sites": [["Eu", "2a", 0, 0, 0], ["Ge", "2c", 0, 0, 0.5], ["P", "4i", 0.3681, 0, 0.7071], ["O", "4i", 0.2319, 0, 0.5481], ["O", "4i", 0.3091, 0, 0.8976], ["O", "8j", 0.0182, 0.252, 0.3129]], "relaxed_in": "r²SCAN", "starting_structure": "a calculated one, made by putting other elements into a structure from the Materials Project or the Crystallography Open Database and relaxing it with the learned potential PET-OMat"}, "ground_state": {"method": "r²SCAN", "program": "dft", "energy_above_hull_meV_per_atom": 17, "magnetic_order": "ferromagnetic", "kind_of_order_is_decided_in_this_method": false}, "notes_on_the_results": {"notes": ["Holes, whose edge lies at the zone-boundary point k = (0.5, 0.5, −0.5): 89 mₑ along b, 300 at 20° from c and 460 at 20° from the normal to the bc plane, with a harmonic mean of 180. Their density-of-states mass, that of one band with both spins which would hold as many carriers as all their valleys do, is 38.5 mₑ. At the edge's own wavevector, the next band of its spin lies 0.05 eV lower. Among the states within 0.1 eV of the edge, that vertical distance falls to zero. The other spin's edge lies about 4.74 eV lower.", "The gap of these bands, 0.45 eV, is well under HSE06's, 2.74, so their edges may be other states than the real ones, or have other shapes.", "The remaining notes are on the crystal's structure and ground state.", "Going by its formulas, the lowest mixture of competing phases holds more trivalent Eu than the crystal does. r²SCAN binds that ion too weakly, and so puts the crystal too low against that mixture.", "The magnetic order is undecided, since the lowest states are too close to rank with confidence.", "The gap depends on the order: in r²SCAN and on the same k-points, another state, with opposed spins and no net moment, has a gap that is 0.05 eV wider."]}, "run_times": {"this_property": ["r²SCAN single point with band energies, 5 runs (12 atoms, 288 k-points, spin-polarised): from 19 s (bands at 225 k-points) to 39 s (bands at 295 k-points) on 16 vCPUs (Intel Xeon), summing to 2.0 min.", "BoltzTraP2, band interpolation and Boltzmann transport (12 atoms, 9 bands, 585 irreducible k-points): 9 s on 4 vCPUs (Intel Xeon).", "Together these used 33 vCPU-minutes."]}}